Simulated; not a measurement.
{"series": "SiH4* + Br* → SiH3* + HBr* on tetragonal MoSi₂(112)", "what_changes": "the layer that covers the face", "about": "These values are gathered from the members' own records, and the series may have further members that aren't given here. A pair of members is compared in the methods that have both. The methods disagree on it if two put it in opposite orders, each by more than any stated margin, and it's otherwise too close to tell if one is within that margin. Signs are counted likewise. A percentage is null where the mean size is within the margin. Agreement between methods doesn't show that they're right.", "quantities": [{"quantity": "the top above the reactants, in eV", "methods_and_checks": ["Plane-wave PAW DFT. rev-vdW-DF2 made the structures and vibrations, from starts that learned potentials proposed, and r²SCAN+rVV10, optB88-vdW and RPBE are single points on those structures. optB88-vdW is close kin to rev-vdW-DF2, so their agreement shows little. RPBE has no dispersion, so it binds large fragments too weakly, to the slab and to each other. A star marks what is adsorbed. Energies are electronic, with no zero-point energy unless they say so. PET-MAD ran with D3 dispersion. A covered cell keeps its whole layer, and no barrier to getting through that is counted. Against 15 barriers of small molecules on Ru, Rh, Ir and NiAl, derived from measurements (three are those of functionals that match molecular beams, one of them RPBE), the mean absolute error was 0.41 eV (46% of the mean size) in rev-vdW-DF2, 0.50 (55%) in r²SCAN+rVV10, 0.35 (39%) in optB88-vdW and 0.16 (18%) in RPBE. On average rev-vdW-DF2 put the 7 from the gas 0.56 eV (77%) too low, the 5 splittings on the surface 0.29 eV (31%) too low and the 3 recombinations 0.28 eV (22%) too high. In rev-vdW-DF2, 29 differences between them of over 0.2 eV (0.87 on average) were 58% off, and 86% had the right sign. So rev-vdW-DF2 missed our pass mark (0.2 eV and 25%, with differences under 50% off and 85% right in sign). RPBE met it. Trends between faces are barely tested. No measured case had a halogen, a precursor or a large ligand, or was on Mo or a silicide. That check is of clean faces. Among spectators only two values were checked, water's binding among O on Ru and CO's barrier to burning among O on Rh (with 0.44 of a layer, against the measured 0.5), and the mean absolute error was 0.18 eV (20% of the mean size) in rev-vdW-DF2, 0.33 (37%) in r²SCAN+rVV10, 0.18 (21%) in optB88-vdW and 0.27 (30%) in RPBE. These are too few for a pass."], "members": [{"member": "none", "rev-vdW-DF2": 1.33, "r²SCAN+rVV10": 1.4, "optB88-vdW": 1.43, "RPBE": 1.53}, {"member": "Br*, 8 in the cell, or 6.5 a nm²", "note": "Its own record lists doubts. ", "rev-vdW-DF2": 2.07, "r²SCAN+rVV10": 2.22, "optB88-vdW": 2.26, "RPBE": 2.51}], "agreement": {"margin": 0.05, "all methods but RPBE": {"on_each_member's_sign": {"agree": 2, "disagree": 0}, "on_each_pair's_order": {"agree": 1, "disagree": 0}}, "all methods": {"on_each_member's_sign": {"agree": 2, "disagree": 0}, "on_each_pair's_order": {"agree": 1, "disagree": 0}}, "r²SCAN+rVV10 against rev-vdW-DF2": {"on_each_member's_sign": {"agree": 2, "disagree": 0}, "on_each_pair's_order": {"agree": 1, "disagree": 0}, "mean_difference": 0.11, "mean_absolute_difference_as_percent_of_the_mean_size": 6.5, "mean_absolute_difference_in_changes_between_members_as_percent_of_their_mean_size": 10.8}, "optB88-vdW against rev-vdW-DF2": {"on_each_member's_sign": {"agree": 2, "disagree": 0}, "on_each_pair's_order": {"agree": 1, "disagree": 0}, "mean_difference": 0.145, "mean_absolute_difference_as_percent_of_the_mean_size": 8.5, "mean_absolute_difference_in_changes_between_members_as_percent_of_their_mean_size": 12.2}, "RPBE against rev-vdW-DF2": {"on_each_member's_sign": {"agree": 2, "disagree": 0}, "on_each_pair's_order": {"agree": 1, "disagree": 0}, "mean_difference": 0.32, "mean_absolute_difference_as_percent_of_the_mean_size": 18.8, "mean_absolute_difference_in_changes_between_members_as_percent_of_their_mean_size": 32.4}}}]}